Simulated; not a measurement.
{"property": "how strain changes a hop's barrier", "host": "bcc Nb", "formula": "Nb", "defect": "Co on a site of Nb paired with a vacancy of Nb", "symbol": "Co_Nb–v_Nb", "method": "Plane-wave PAW DFT, in a supercell of 128 sites with 4×4×4 k-points, Methfessel–Paxton smearing of 0.2 eV and the defect's own symmetry, at 0 K and without vibrations, dispersion or spin–orbit coupling. The starts are the lowest form and the highest saddle of the lowest path for long-range travel that a search with elastic bands had found in r²SCAN, without strain and with an older build. That path keeps the vacancy within 4.7 Å of the guest. PBEsol relaxed the atoms to 0.005 eV/Å without strain, and to 0.01 at each strain of the series. The saddle, to twice those forces, came from a minimum-mode search on 2×2×2 k-points that tested its curvature and order once but not its ends, and was mostly followed by relaxations across that mode and our own Newton steps along it. r²SCAN and RPBE each moved the atoms again, without strain. Each method has its own lattice and elastic constants, and its cutoff's middle is 390 eV in PBEsol, 570 eV in r²SCAN and 390 eV in RPBE. Each relaxed cell was searched for lower electronic states of that symmetry. A strained one starts from the unstrained structure and magnetic order, so another form may come lower under strain. Dipoles come from the stress less the perfect supercell's, averaged over the defect's own symmetry.", "known_error": "This kind missed its check against measurements. The main methods missed five measured migration volumes, all small and four of them in metals, by 93% of their mean size on average, and one in its sign. PBEsol came within 15% on average of ten activation volumes of diffusion in Cu, Ag, Au and Al, but those are mostly the vacancy's formation. Five interstitials' anisotropies at rest in bcc metals came within 4% on average, though four were measured only as one range. No compound or saddle's anisotropy was checked. The k-mesh suits the barrier and the migration volume, in which its error mostly cancels, but is coarse for each state's own relaxation volume and dipole. ", "definitions": "Strain and stress are positive in tension. The conventional cell's a lies along x and its b in the plane of x and y, and tensors are listed as xx, yy, zz, yz, xz and xy. The elastic dipole is minus the formation energy's slope in the strain, with the atoms' chemical potentials fixed. The relaxation volume is that energy's slope in the pressure, where 1 Å³ is 6.24 meV/GPa. It's the crystal's change of volume at a fixed number of sites. An atom's listed neighbours are only its nearest, and may leave out bonds that are over about a tenth longer. So these volumes and the series leave out the new site that a vacancy's atom may take elsewhere, which its formation volume and enthalpy would include. The barrier is the saddle's energy over the lowest form's, which needn't lie beside it, and leaves out the defect's formation. The migration dipole is the saddle's less the mean over the lowest form's orientations, and a positive migration volume means that pressure raises the barrier. Under biaxial strain the crystal is a film on the named plane with a free face, and under uniaxial stress a bar along the named direction with free sides, both by linear elasticity. Slopes are for the printed orientation under each equivalent plane or direction. The series takes at each sign the one that lowers the energy most, as if the defect could turn, and does so for the form and the saddle separately, so it gives the easiest copy of this hop, which needn't be enough for long-range travel. The barrier's slopes hold only while a strain splits the lowest form's orientations by less than kT.", "notes": ["PBEsol's C44 for niobium is about half the measured one.", "The test that the saddle is of first order didn't settle."], "host_crystal": {"space_group": "Im-3m", "a_b_c_Å": {"PBEsol": [3.271, 3.271, 3.271], "r²SCAN": [3.303, 3.303, 3.303], "RPBE": [3.329, 3.329, 3.329]}, "volume_per_atom_Å3": {"PBEsol": 17.51, "r²SCAN": 18.02, "RPBE": 18.45}, "bulk_modulus_GPa": {"PBEsol": 182, "r²SCAN": 175, "RPBE": 163}, "elastic_constants_in_PBEsol_GPa": {"C11": 265, "C12": 141, "C44": 15}}, "lowest_form": {"structure_in_PBEsol": {"point_group_within_0.04_Å": "4mm", "in_words": "One Co has 8 Nb at 2.74 Å, and lies on a site of Nb, which in the perfect crystal has 8 neighbours at a mean 2.83 Å. A site of Nb, which in the perfect crystal has 8 neighbours at a mean 2.83 Å, is empty, with 8 Nb at 2.69 to 2.70 Å from its middle.", "nearest_atoms_Å": ["Co -1.67 0.00 0.00", "Nb 0.04 1.51 -1.51", "Nb 0.04 1.51 1.51", "Nb 0.04 -1.51 -1.51", "Nb 0.04 -1.51 1.51", "Nb 3.22 1.57 -1.57", "Nb 3.22 1.57 1.57", "Nb 3.22 -1.57 -1.57", "Nb 3.22 -1.57 1.57", "Nb -3.20 -1.61 -1.61", "Nb -3.20 -1.61 1.61", "Nb -3.20 1.61 -1.61", "Nb -3.20 1.61 1.61"]}, "change_in_the_cell's_moment_μB": {"PBEsol": 0.0, "r²SCAN": 0.4, "RPBE": 0.0}, "guest's_moment_μB": {"PBEsol": 0.0, "r²SCAN": 1.4, "RPBE": 0.0}, "Bader_charges_and_volumes_in_PBEsol": "Co -1.00 e and 16.4 Å³", "elastic_dipole_eV": {"PBEsol": [-17.0, -19.0, -19.0, 0.0, 0.0, 0.0], "r²SCAN": [-15.7, -17.3, -17.3, 0.0, 0.0, 0.0], "RPBE": [-15.4, -17.1, -17.1, 0.0, 0.0, 0.0]}, "relaxation_volume_Å3": {"PBEsol": -16.1, "r²SCAN": -15.3, "RPBE": -16.3}}, "saddle": {"structure_in_PBEsol": {"point_group_within_0.04_Å": "-3m", "in_words": "One Co lies between the sites, with 6 Nb at 2.70 Å. A site of Nb, which in the perfect crystal has 8 neighbours at a mean 2.83 Å, is empty, with 7 Nb at 2.61 to 2.79 Å from its middle. A site of Nb, which in the perfect crystal has 8 neighbours at a mean 2.83 Å, is empty, with 7 Nb at 2.60 to 2.79 Å from its middle. The largest moments, in μB, are 0.80 on Co.", "nearest_atoms_Å": ["Co 0.00 0.00 0.00", "Nb -2.32 -2.32 2.32", "Nb 2.32 2.32 -2.32", "Nb 2.46 -0.78 0.78", "Nb -2.46 0.78 -0.78", "Nb -0.78 2.46 0.78", "Nb 0.78 0.78 2.46", "Nb 0.78 -2.46 -0.78", "Nb -0.78 -0.78 -2.46", "Nb -2.35 -2.35 -0.81", "Nb 2.35 -0.81 -2.35", "Nb 2.35 2.35 0.81", "Nb 0.81 -2.35 2.35", "Nb -0.81 2.35 -2.35", "Nb -2.35 0.81 2.35"]}, "change_in_the_cell's_moment_μB": {"PBEsol": 0.7, "r²SCAN": 1.2, "RPBE": 1.1}, "guest's_moment_μB": {"PBEsol": 0.8, "r²SCAN": 1.8, "RPBE": 1.3}, "Bader_charges_and_volumes_in_PBEsol": "Co -0.66 e and 17.9 Å³", "elastic_dipole_eV": {"PBEsol": [-15.6, -15.6, -15.6, 0.9, 0.9, -0.9], "r²SCAN": [-13.9, -13.9, -13.9, 2.2, 2.2, -2.2], "RPBE": [-13.3, -13.3, -13.3, 0.8, 0.8, -0.8]}, "relaxation_volume_Å3": {"PBEsol": -13.7, "r²SCAN": -12.7, "RPBE": -13.1}}, "hop": {"largest_moves_between_its_ends": "Co by (1.8, 1.8, -1.8) Å", "barrier_eV": {"PBEsol": 1.52, "r²SCAN": 1.42, "RPBE": 1.35}, "migration_dipole_eV": {"PBEsol": [2.8, 2.8, 2.8, 0.9, 0.9, -0.9], "r²SCAN": [2.8, 2.8, 2.8, 2.2, 2.2, -2.2], "RPBE": [3.3, 3.3, 3.3, 0.8, 0.8, -0.8]}, "migration_volume_Å3": {"PBEsol": 2.5, "r²SCAN": 2.6, "RPBE": 3.2}, "slopes_of_the_barrier": {"meV_per_%_of_biaxial_strain": {"(1 1 0), (1 0 -1), (0 1 -1)": {"PBEsol": -37, "r²SCAN": -69, "RPBE": -38}, "(1 -1 0), (1 0 1), (0 1 1)": {"PBEsol": 10, "r²SCAN": 42, "RPBE": 4}}, "meV_per_%_of_strain_under_uniaxial_stress": {"[1 0 0], [0 1 0], [0 0 1]": {"PBEsol": -9, "r²SCAN": -9, "RPBE": -10}}}, "classical_rates_with_an_assumed_prefactor_of_1e13_per_s": {"at_400_°C": {"log10_of_hops_per_s": {"PBEsol": 1.6, "r²SCAN": 2.4, "RPBE": 2.9}, "factor_at_1_GPa_of_pressure": {"PBEsol": 0.77, "r²SCAN": 0.76, "RPBE": 0.71}, "range_of_the_methods_in_decades": 1.3}}}, "agreement_of_the_methods": "Each of the defect's volumes and slopes has 3 methods. Of the 6 that aren't close to zero, they agree on every sign, and their range is a median 18% of the largest size.", "series_in_PBEsol": {"hydrostatic_pressure": {"volume_change_%": [-1.5, 0.0, 1.5], "pressure_GPa": [2.82, 0.0, -2.65], "lowest_form": {"mean_distance_from_Co_to_its_8_nearest_Nb_Å": [2.724, 2.739, 2.753], "mean_distance_from_an_empty_site_of_Nb_to_its_neighbours_Å": [2.678, 2.696, 2.717]}, "saddle": {"mean_distance_from_Co_to_its_6_nearest_Nb_Å": [2.684, 2.699, 2.714], "mean_distance_from_an_empty_site_of_Nb_to_its_neighbours_less_any_that_has_left_its_site_Å": [2.713, 2.731, 2.749]}, "barrier_eV": [1.566, 1.524, 1.482]}, "biaxial_strain_on_(1 1 0)_unless_another_is_named": {"strain_%": [-2.0, -1.0, 0.0, 1.0, 2.0], "stress_GPa": [-2.98, -1.47, 0.0, 1.09, 1.8], "volume_change_per_unit_strain": 0.49, "lowest_form": {"plane": ["(1 1 0)", "(1 1 0)", null, "(0 1 -1)", "(0 1 -1)"], "mean_distance_from_Co_to_its_8_nearest_Nb_Å": [2.729, 2.734, 2.739, 2.743, 2.748], "mean_distance_from_an_empty_site_of_Nb_to_its_neighbours_Å": [2.683, 2.69, 2.696, 2.704, 2.712]}, "saddle": {"plane": ["(1 -1 0)", "(1 -1 0)", null, "(1 1 0)", "(1 1 0)"], "mean_distance_from_Co_to_its_6_nearest_Nb_Å": [2.708, 2.707, 2.699, 2.715, 2.721], "mean_distance_from_an_empty_site_of_Nb_to_its_neighbours_less_any_that_has_left_its_site_Å": [2.726, 2.73, 2.731, 2.742, 2.75]}, "barrier_eV": [1.495, 1.514, 1.524, 1.492, 1.458]}, "uniaxial_stress_along_[1 0 0]_unless_another_is_named": {"strain_%": [-1.0, 0.0, 1.0], "stress_GPa": [-1.64, 0.0, 1.69], "volume_change_per_unit_strain": 0.3, "lowest_form": {"direction": ["[0 1 0]", null, "[1 0 0]"], "mean_distance_from_Co_to_its_8_nearest_Nb_Å": [2.736, 2.739, 2.741], "mean_distance_from_an_empty_site_of_Nb_to_its_neighbours_Å": [2.694, 2.696, 2.703]}, "saddle": {"mean_distance_from_Co_to_its_6_nearest_Nb_Å": [2.698, 2.699, 2.705], "mean_distance_from_an_empty_site_of_Nb_to_its_neighbours_less_any_that_has_left_its_site_Å": [2.728, 2.731, 2.735]}, "barrier_eV": [1.534, 1.524, 1.525]}}, "run_times": ["PBEsol relaxation and search for lower states of the perfect supercell, in the DFT code (128 atoms): 72 s on 32 vCPUs (AMD EPYC).", "PBEsol relaxation and search for lower states, in the DFT code, 2 runs (127 atoms): 250 to 490 s each on 32 vCPUs (AMD EPYC).", "PBEsol relaxations and searches for lower states under strain of the perfect supercell, in the DFT code, 6 runs (128 atoms): 153 to 750 s each on 32 vCPUs (AMD EPYC, AMD EPYC 9755, Intel Xeon).", "PBEsol relaxations and searches for lower states under strain, in the DFT code, 3 runs (127 atoms): 1,698 to 2,840 s each on 32 vCPUs (AMD EPYC, Intel Xeon).", "PBEsol saddle search, in the DFT code (127 atoms): 2,103 s on 32 vCPUs (AMD EPYC).", "PBEsol saddle search and search for lower states, in the DFT code (127 atoms): 224 s on 32 vCPUs (AMD EPYC).", "PBEsol saddle searches and searches for lower states under strain, in the DFT code, 3 runs (127 atoms): 1,047 to 2,624 s each on 32 vCPUs (AMD EPYC, Intel Xeon).", "r²SCAN relaxation and search for lower states of the perfect supercell, in the DFT code (128 atoms): 117 s on 32 vCPUs (AMD EPYC).", "r²SCAN relaxation and search for lower states, in the DFT code (127 atoms): 622 s on 32 vCPUs (Intel Xeon).", "r²SCAN saddle search and search for lower states, in the DFT code (127 atoms): 994 s on 32 vCPUs (Intel Xeon).", "RPBE relaxation and search for lower states of the perfect supercell, in the DFT code (128 atoms): 79 s on 32 vCPUs (AMD EPYC).", "RPBE relaxation and search for lower states, in the DFT code (127 atoms): 490 s on 32 vCPUs (AMD EPYC).", "RPBE saddle search and search for lower states, in the DFT code (127 atoms): 296 s on 32 vCPUs (AMD EPYC)."]}